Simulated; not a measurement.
{"formula": "SrY3Fe", "space_group": "Pm-3m", "property": "magnetocrystalline anisotropy and orbital moments", "method": {"name": "r²SCAN with spin–orbit coupling, by second variation with a local stand-in for r²SCAN's exchange–correlation kernel in the spins' response", "program": "dft", "known_error": "We haven't tested its orbital moments against measurements."}, "notes": ["Orbital moments are means over a site's atoms, within atomic spheres, in second variation, and positive where parallel to the atom's spin.", "The finest k-mesh has 256 points, with 98 empty bands and a smearing of 0.1 eV.", "The remaining notes are on the crystal's structure and ground state.", "r²SCAN puts the magnetic metals Cr, Fe and Co too low in energy beside many of their compounds, so one that has been made can seem unstable, most of all where that element is among its competing phases.", "r²SCAN can give a metal moments that are too large, or that the real one lacks, and can choose the wrong order."], "values": {"anisotropy_constant_MJ_per_m3": null, "orbital_moments_μB": {"spins along a": {"Y": -0.003, "Fe": 0.037}}}, "structure": {"cell": {"a": 5.468}, "sites": [["Sr", "1a", 0, 0, 0], ["Y", "3c", 0, 0.5, 0.5], ["Fe", "1b", 0.5, 0.5, 0.5]], "relaxed_in": "r²SCAN", "starting_structure": "a calculated one from the Alexandria database"}, "ground_state": {"method": "r²SCAN", "program": "dft", "energy_above_hull_meV_per_atom": 190, "magnetic_order": "ferrimagnetic"}, "notes_on_the_results": {"notes": ["Spin–orbit coupling is added to the collinear state by second variation. In r²SCAN the spin moments within atomic spheres are Sr 0.06, Y 0.17, Fe −1.63 μB.", "The crystal and its order are cubic, so to second order in the coupling no direction is favoured. The fourth-order constant that is left isn't calculated. In a metal it is usually some hundredths of a MJ/m³, but can be much more where an atom has a large orbital moment."]}, "run_times": {"this_property": ["r²SCAN single point with force-theorem magnetic anisotropy (5 atoms, 256 k-points, spin-polarised): 63 s on 4 vCPUs (Intel Xeon)."]}}